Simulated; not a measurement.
{"molecule": "Rh(CO)", "what": "How carbonylrhodium ionises, takes up an electron and breaks into ions, in the gas", "formula": "CORh", "ligands": {"CO": "carbonyl"}, "about": "Each species is calculated as one molecule in vacuum, in its lowest form found. Molecules are chosen to fill series, and some have never been made.", "series": ["The ions of M(CO), in the gas", "The ions of RhL (L neutral), in the gas", "The ions of Rh(CO)ₙ, in the gas", "Ions by the loss of CO from M(CO), in the gas", "Ions by the loss of L from RhL (L neutral), in the gas", "Ions by the loss of CO from Rh(CO)ₙ, in the gas"], "method": {"program": "PySCF 2.15.1, with density fitting. Our own code converges most of its orbitals, by direct minimisation, moves the atoms, and does some of its sums in a faster order.", "structures": "Relaxed in ωB97X-D3(BJ) and def2-TZVP (def2-SVP on C and H past 12 atoms), with core potentials beyond Kr, and with diffuse s and p functions for an anion. Differences of its forces gave the harmonic vibrations. Hirshfeld's charges and spins rest on spherical, spin-restricted Hartree–Fock atoms in their ground configurations, with fractional fillings.", "search": "A neutral's shapes, conformers and spins were searched with the learned potential OrbMol-v2, and then with DFT. Each ion was relaxed in its likely spins, first in def2-SVP, from the neutral's structure, from forms that the potential proposed and, with up to 8 atoms, from stretched and bent ones. It's the lowest form that any start reached, even if its bonds changed. Other isomers weren't searched for, and may lie lower.", "energies": "Differences of single points on those structures, with all electrons and scalar relativity (X2C), in x2c-TZVPPall with diffuse s, p and d functions (on H, x2c-TZVPall with a diffuse s). Each electronic state is the lowest found in ωB97X-D3(BJ), and the other methods start from it. Open shells are unrestricted, and so is a singlet where that was found to lower it. The main method is ωB97M-V, whose VV10 term is added after convergence, and B2GP-PLYP is a double hybrid. Each species has the spin that is lowest in ωB97M-V, unless all three other functionals put another lower. PBE0, and r²SCAN more so, tend to spread a hole or an extra electron too widely, which makes such ions too stable. An anion counts only if it holds its electron, in ωB97M-V and at its own structure, since the energy of one that doesn't depends on the basis.", "CCSD(T)": "On BHandHLYP's determinant of the same state, in x2c-QZVPPall with diffuse s to f functions (on H, x2c-TZVPPall with diffuse s and p). The empty orbitals are cut to the natural ones with fillings over about 10⁻⁴, and MP2 adds the rest. The valence is correlated, with the outer core of groups 1 to 12 and the filled d shell of groups 13 and 14. It isn't extrapolated to a complete basis.", "shared_terms": "Every method's value includes the same spin–orbit shift, from two-component X2C with Boettger's screening, in a split-valence basis, with 30% exact and 70% non-collinear Slater exchange, whose spin part is scaled where a transition metal's spin would otherwise change. In tests that scaling itself lowered a state by up to 0.14 eV (2% of an ionisation energy), and which states had it isn't recorded. The shift can also miss much of a degenerate level's lowering, which matters most in small radicals of heavy metals. Adiabatic values and thresholds are for 0 K, with the same unscaled zero-point energies. Vertical ones have none. An affinity is positive where the anion lies below the neutral.", "neutrals_whose_search_was_refined_in_PBE0-D3(BJ)_in_dft": ["CO"]}, "checks_against_measurements": ["On 24 measured vertical ionisation energies of transition metals' compounds (d⁰ and d¹⁰ halides and oxides, metallocenes and two carbonyls), ωB97M-V is off by a mean of 0.22 eV (2.3%), which passes the limit of 5% that was set beforehand, as do its trends. It had no case like this one, so this counts as unchecked.", "On 23 measured adiabatic ionisation energies of transition metals' compounds (small oxides, carbonyls, Cp compounds and three monofluorides), ωB97M-V is off by a mean of 0.22 eV (2.9%), which passes the limit of 5% that was set beforehand, as do its trends. It had no case like this one, so this counts as unchecked.", "On 36 measured adiabatic electron affinities of transition metals' compounds (mostly oxides and carbonyls, with only two halides), ωB97M-V is off by a mean of 0.20 eV (9.8%), which passes the limit of 12% that was set beforehand, as do its trends. It had no case like this one, so this counts as unchecked.", "On 14 measured vertical detachment energies (two thirds of them of metal halides' closed-shell anions), ωB97M-V is off by a mean of 0.13 eV (2.7%), but that is too few to judge. It gave no value for 1 more. Its mean signed error is -2.0%, and its largest is 0.22 eV. Its differences between related molecules are 17% off, and 5 of the 5 that are clearly not zero have the right sign. The other methods' mean errors are PBE0-D3(BJ) 11.1% on 14, r²SCAN-D4 15.0% on 14, B2GP-PLYP-D3(BJ) 5.4% on 14, CCSD(T) 1.2% on 14.", "On 16 measured thresholds of dissociative ionisation (of halomethanes, three hydrides and three carbonyls), ωB97M-V is off by a mean of 0.25 eV (2.1%), which passes the limit of 3% that was set beforehand, as do its trends. It had no case like this one, so this counts as unchecked.", "Vertical affinities and the other thresholds have no check of their own."], "check_of_the_search": "120 of these molecules, of up to 25 atoms, were drawn at random and calculated again from other starts, with twice the search. Of 63 main-group ones, 59 kept their ionisation energies and adiabatic affinity within 0.05 eV (about 0.5% of an ionisation energy), and in 1 a value changed by over 0.2 eV or only one search found the ion. Of 57 with a transition metal, 54 kept their ionisation energies and adiabatic affinity within 0.05 eV (about 0.5% of an ionisation energy), and in none a value changed by over 0.2 eV or only one search found the ion.", "check_in_a_second_code": "Psi4 1.11 repeated ωB97M-V's single points for 56 small molecules drawn at random, from its own first guess and with no search for the electronic state. Of 99 adiabatic ionisation energies and affinities, 88 agree within 0.02 eV (about 0.2% of an ionisation energy, or 1% of an affinity), and 9 differ by over 0.1 eV. In 8 of those Psi4's total energies are the higher, as they would be if it stopped in a higher state. The median difference is 0.3 meV. ", "doubts": ["One determinant may give only part of the spin–orbit lowering of the free Rh, so thresholds that produce it may be too high.", "One determinant may give only part of the spin–orbit lowering of the free Rh⁺, so thresholds that produce it may be too high.", "One determinant may give only part of the spin–orbit lowering of the free Rh⁻, so thresholds that produce it may be too high.", "Some of these results are doubtful; see the notes after them."], "ionisation": {"vertical_ionisation_energy": {"eV": {"ωB97M-V": 7.88, "PBE0-D3(BJ)": 7.89, "r²SCAN-D4": 7.95, "B2GP-PLYP-D3(BJ)": 8.08, "CCSD(T)": 7.97}, "agreement": "They agree on its sign, and span 0.20 eV (3% of ωB97M-V's).", "of_which_eV": {"spin–orbit": 0.01}}, "adiabatic_ionisation_energy": {"eV": {"ωB97M-V": 7.68, "PBE0-D3(BJ)": 7.79, "r²SCAN-D4": 7.94, "B2GP-PLYP-D3(BJ)": 7.97, "CCSD(T)": 7.86}, "agreement": "They agree on its sign, and span 0.29 eV (4% of ωB97M-V's).", "of_which_eV": {"zero-point": 0.0, "spin–orbit": 0.01}}, "the_ion's_relaxation_from_the_neutral's_structure_in_ωB97M-V_eV": -0.2, "the_orbital_that_is_emptied_in_ωB97M-V": {"percent_on": {"Rh 4d": 62, "Rh 5s": 26, "C 2s": 5}, "rms_radius_Å": 1.4, "without_that_electron_it_is_a": "triplet"}}, "attachment": {"vertical_electron_affinity": {"eV": {"ωB97M-V": 0.7, "PBE0-D3(BJ)": 0.96, "r²SCAN-D4": 1.17, "B2GP-PLYP-D3(BJ)": 1.36, "CCSD(T)": 1.23}, "agreement": "They agree on its sign, and span 0.66 eV (94% of ωB97M-V's).", "of_which_eV": {"spin–orbit": -0.08}}, "adiabatic_electron_affinity": {"eV": {"ωB97M-V": 0.85, "PBE0-D3(BJ)": 1.17, "r²SCAN-D4": 1.41, "B2GP-PLYP-D3(BJ)": 1.59, "CCSD(T)": 1.46}, "agreement": "They agree on its sign, and span 0.74 eV (87% of ωB97M-V's).", "of_which_eV": {"zero-point": 0.0, "spin–orbit": -0.08}}, "anion's_vertical_detachment_energy": {"eV": {"ωB97M-V": 1.1, "PBE0-D3(BJ)": 1.3, "r²SCAN-D4": 1.52, "B2GP-PLYP-D3(BJ)": 1.74, "CCSD(T)": 1.64}, "agreement": "They agree on its sign, and span 0.64 eV (58% of ωB97M-V's).", "of_which_eV": {"spin–orbit": 0.0}}, "the_ion's_relaxation_from_the_neutral's_structure_in_ωB97M-V_eV": -0.16, "the_extra_electron's_orbital_in_the_relaxed_anion_in_ωB97M-V": {"percent_on": {"Rh 5s": 52, "Rh 4d": 43}, "rms_radius_Å": 1.9, "without_that_electron_it_is_a": "doublet"}}, "breaking": {"a_threshold_is": "The least energy that an electron has to bring, for two parts at rest in their lowest forms. An ion can appear later than that, since no barrier or rate of breaking is calculated, and attachment happens only at the molecule's resonances, which aren't calculated either. A negative threshold means that the step gives out energy. To break a bond into neutrals or an ion pair, an electron usually has to excite the molecule first, which can take several eV more than the energy given. Only the breaks that are listed were calculated, and another, such as one within a ligand or the loss of H2 or HX, may need less.", "breaks": [{"parts": [{"species": "Rh", "name": "rhodium atom", "spins": {"Rh": "quartet", "Rh⁺": "triplet", "Rh⁻": "triplet"}, "in_ωB97M-V_eV": {"adiabatic ionisation energy": 7.11, "adiabatic electron affinity": 1.0}}, {"species": "CO", "name": "carbon monoxide", "spins": {"CO": "singlet", "CO⁺": "doublet"}, "in_ωB97M-V_eV": {"adiabatic ionisation energy": 14.21}, "notes": ["No form of CO⁻ was found that holds its electron and lies less than 1 eV above CO, in ωB97X-D3(BJ) and without zero-point energy."]}], "thresholds": [{"bond dissociation energy at 0 K": "Rh(CO) → Rh + CO", "eV": {"ωB97M-V": 2.15, "PBE0-D3(BJ)": 2.19, "r²SCAN-D4": 2.41, "B2GP-PLYP-D3(BJ)": 2.34, "CCSD(T)": 2.14}, "agreement": "They agree on its sign, and span 0.27 eV (13% of ωB97M-V's).", "of_which_eV": {"zero-point": -0.06, "spin–orbit": 0.01}}, {"dissociative ionisation": "e⁻ + Rh(CO) → Rh⁺ + CO + 2 e⁻", "eV": {"ωB97M-V": 9.26, "PBE0-D3(BJ)": 9.72, "r²SCAN-D4": 10.12, "B2GP-PLYP-D3(BJ)": 9.74, "CCSD(T)": 9.57}, "agreement": "They agree on its sign, and span 0.86 eV (9% of ωB97M-V's).", "of_which_eV": {"zero-point": -0.06, "spin–orbit": 0.0}, "dissociation_energy_of_Rh(CO)⁺_into_these_in_ωB97M-V_eV": 1.57}, {"dissociative ionisation": "e⁻ + Rh(CO) → Rh + CO⁺ + 2 e⁻", "eV": {"ωB97M-V": 16.36, "PBE0-D3(BJ)": 16.17, "r²SCAN-D4": 16.25, "B2GP-PLYP-D3(BJ)": 16.37, "CCSD(T)": 16.14}, "agreement": "They agree on its sign, and span 0.23 eV (1% of ωB97M-V's).", "of_which_eV": {"zero-point": -0.06, "spin–orbit": 0.01}, "dissociation_energy_of_Rh(CO)⁺_into_these_in_ωB97M-V_eV": 8.68}, {"dissociative attachment": "e⁻ + Rh(CO) → Rh⁻ + CO", "eV": {"ωB97M-V": 1.15, "PBE0-D3(BJ)": 1.28, "r²SCAN-D4": 1.41, "B2GP-PLYP-D3(BJ)": 1.37, "CCSD(T)": 1.0}, "agreement": "They agree on its sign, and span 0.41 eV (36% of ωB97M-V's).", "of_which_eV": {"zero-point": -0.06, "spin–orbit": 0.0}, "dissociation_energy_of_Rh(CO)⁻_into_these_in_ωB97M-V_eV": 2.0}, {"ion pair": "e⁻ + Rh(CO) → Rh⁻ + CO⁺ + e⁻", "eV": {"ωB97M-V": 15.36, "PBE0-D3(BJ)": 15.26, "r²SCAN-D4": 15.24, "B2GP-PLYP-D3(BJ)": 15.4, "CCSD(T)": 15.0}, "agreement": "They agree on its sign, and span 0.40 eV (3% of ωB97M-V's).", "of_which_eV": {"zero-point": -0.06, "spin–orbit": 0.0}}]}], "notes": ["In ωB97M-V the lowest dissociative ionisation here is e⁻ + Rh(CO) → Rh⁺ + CO + 2 e⁻, at 9.26 eV. It's the lowest in the other methods too."]}, "structures": [{"species": "Rh(CO)", "spin": "doublet", "⟨S²⟩_in_ωB97M-V": 0.75, "spins_relaxed": ["doublet", "quartet"], "starts_relaxed": {"by the learned potential": 14, "by DFT": 10}, "in_ωB97X-D3(BJ)": {"parts": [{"part": "Rh", "count": 1, "Hirshfeld_charge_e": 0.14, "Hirshfeld_spin": 1.03}, {"part": "CO", "count": 1, "distances_Å": {"Rh–C": 1.833}, "Hirshfeld_charge_e": -0.14, "Hirshfeld_spin": -0.03}], "zero_point_energy_eV": 0.202, "harmonic_wavenumbers_cm⁻¹": "313 314 505 2130", "atoms_Å": "Rh 0.000 0.000 0.000; C -1.079 -1.453 -0.294; O -1.751 -2.358 -0.479"}}, {"species": "Rh(CO)⁺", "spin": "triplet", "⟨S²⟩_in_ωB97M-V": 2.0, "spins_relaxed": ["singlet", "triplet"], "electronic_energies_of_other_low_spins_over_this_one_eV": {"singlet": {"ωB97M-V": 0.25, "PBE0-D3(BJ)": 0.27, "r²SCAN-D4": 0.33, "B2GP-PLYP-D3(BJ)": 0.32, "note": "This is a mixture of spins (⟨S²⟩ is 0.84 in ωB97M-V), so the pure singlet's gap may differ much. It's probably about twice as large."}}, "starts_relaxed": {"by the learned potential": 32, "by DFT": 10}, "in_ωB97X-D3(BJ)": {"parts": [{"part": "Rh", "count": 1, "Hirshfeld_charge_e": 0.81, "Hirshfeld_spin": 1.94}, {"part": "CO", "count": 1, "distances_Å": {"Rh–C": 1.983}, "Hirshfeld_charge_e": 0.19, "Hirshfeld_spin": 0.06}], "zero_point_energy_eV": 0.202, "harmonic_wavenumbers_cm⁻¹": "305 307 349 2304", "atoms_Å": "Rh 0.000 0.000 0.000; C -1.141 -1.585 -0.341; O -1.784 -2.480 -0.535"}}, {"species": "Rh(CO)⁻", "spin": "singlet", "spins_relaxed": ["singlet", "triplet"], "electronic_energies_of_other_low_spins_over_this_one_eV": {"triplet": {"ωB97M-V": 0.54, "PBE0-D3(BJ)": 0.62, "r²SCAN-D4": 0.7, "B2GP-PLYP-D3(BJ)": 1.0}}, "starts_relaxed": {"by the learned potential": 18, "by DFT": 10}, "in_ωB97X-D3(BJ)": {"parts": [{"part": "Rh", "count": 1, "Hirshfeld_charge_e": -0.53}, {"part": "CO", "count": 1, "distances_Å": {"Rh–C": 1.723}, "Hirshfeld_charge_e": -0.47}], "zero_point_energy_eV": 0.204, "harmonic_wavenumbers_cm⁻¹": "381 382 622 1907", "atoms_Å": "Rh 0.000 0.000 0.000; C -0.989 -1.379 -0.296; O -1.668 -2.321 -0.499"}}], "notes_on_the_results": {"doubts": ["ωB97M-V is 0.61 eV from CCSD(T) for the adiabatic electron affinity (and over 0.35 eV for the vertical electron affinity, the anion's vertical detachment energy and 1 threshold), so the main value is unsure.", "CCSD(T) is unsure, since its triples move it by 0.65 eV for e⁻ + Rh(CO) → Rh⁺ + CO + 2 e⁻.", "The doublet of Rh lies too close to its quartet to be sure of its spin."]}, "run_times": ["search over shapes, conformers and spins, with the learned potential OrbMol-v2 (3 atoms): 13 s on 4 vCPUs (AMD EPYC).", "ωB97X-D3(BJ) relaxations of a neutral species, with its vibrations, and its single points in four functionals and with spin–orbit coupling, and its ions at that structure, its Hartree–Fock orbitals and its dipole in small fields, in PySCF, 3 runs (1 to 3 atoms): 21 to 331 s each on 4 vCPUs (AMD EPYC).", "CCSD(T) in a quadruple-zeta basis, in PySCF, 6 runs (3 atoms): 57 to 170 s each on 8 vCPUs (AMD EPYC, Intel Xeon).", "search over the ions' shapes, conformers and spins, with the learned potential OrbMol-v2 (3 atoms): 18 s on 4 vCPUs (AMD EPYC).", "ωB97X-D3(BJ) relaxations of a cation, with its vibrations, and its single points in four functionals and with spin–orbit coupling, in PySCF, 3 runs (1 to 3 atoms): 26 to 246 s each on 4 vCPUs (AMD EPYC).", "ωB97X-D3(BJ) relaxations of an anion, with its vibrations, and its single points in four functionals and with spin–orbit coupling, in PySCF, 2 runs (1 to 3 atoms): 69 to 273 s each on 4 vCPUs (AMD EPYC).", "CCSD(T) in a quadruple-zeta basis, in PySCF, 5 runs (1 to 2 atoms): 7 to 63 s each on 4 vCPUs (AMD EPYC).", "ωB97X-D3(BJ) relaxations of an anion, in PySCF (2 atoms): 14 s on 4 vCPUs (AMD EPYC)."]}